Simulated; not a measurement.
{"formula": "Y4Au3Zn", "space_group": "Pmm2", "property": "orbital make-up of the electronic states", "method": {"name": "r²SCAN, with Löwdin's projections of the states", "program": "our DFT code", "known_error": "In our tests on 61 crystals, our DFT code and VASP agreed within 0.05 eV on a centre and 1 point on a share nine times in ten, but another choice of orbitals often changes a share by 10 to 60% of itself, and typically moves a centre by 0.1 eV, or by 0.3 for an early metal's d and 0.7 for a metal's p."}, "notes": ["Our DFT code projects the states on free atoms' orbitals, made orthogonal by Löwdin's method, and our own script averages over energy, so counts and shares are approximate.", "A shell's centre is the mean energy of the middle 80% of its filled states, over all its element's atoms, and its marks are the means around their 10% and 90% points. Its count includes its share of the bonds, so a formally empty shell has one too.", "In our tests against measurement (in arXiv:1505.05245 and arXiv:2007.11150), r²SCAN put the d states of Zn and Cd 1.6 to 3.2 eV too high.", "Energies are from the Fermi level, and states are counted down to −12 eV, or −17 for Y 4d and Zn 3d. A shell may have gaps between its marks, so its centre is a mean and needn't be a level. Weight in a distant band can pull a mark far out, and the centre too.", "Densities of states are of both spins, and are converged to about 5%, except beside narrow peaks and in dips. Those at the Fermi level are averaged over about 0.1 eV, so beside a steep edge they take in its tail.", "The rest of the states lies in shells that aren't named, such as most elements' outer s, or in no orbital, as between the atoms. Most metals' empty p shells aren't projected on, so their neighbours' counts and shares take in part of that weight.", "The d shell of Y is wide enough to take in part of the neighbours' states, so its weight in the filled states and at the Fermi level can be too high.", "These states are calculated without spin–orbit coupling, which would split Au 5d."], "values": {"filled_shells": {"Y 4d": {"electrons_per_atom": 2.2, "centre_eV": -2.14, "lower_mark_eV": -5.7, "upper_mark_eV": -0.2}, "Au 5d": {"electrons_per_atom": 9.5, "centre_eV": -5.18, "lower_mark_eV": -5.9, "upper_mark_eV": -4.3}, "Zn 3d": {"electrons_per_atom": 9.9, "centre_eV": -7.34, "lower_mark_eV": -7.4, "upper_mark_eV": -7.2}}, "states_at_the_fermi_level_per_eV_per_atom": 0.84, "mean_states_per_eV_per_atom_in_ranges_from_the_fermi_level": {"−1.5 to 0 eV": 0.61, "−0.3 to 0 eV": 0.8, "0 to 0.3 eV": 0.8, "0 to 1.5 eV": 0.84}, "shares_at_the_fermi_level_percent": {"Y 4d": 66, "Au 5d": 2, "the rest": 32}, "states_at_the_fermi_level_per_eV_per_atom_of_its_element": {"Y 4d": 1.11, "Au 5d": 0.049, "Zn 3d": 0.011}}, "structure": {"cell": {"a": 3.734, "b": 4.602, "c": 11.041}, "sites": [["Y", "1a", 0, 0, 0], ["Y", "1b", 0, 0.5, 0.2811], ["Y", "1c", 0.5, 0, 0.5], ["Y", "1d", 0.5, 0.5, 0.7775], ["Au", "1a", 0, 0, 0.7269], ["Au", "1b", 0, 0.5, 0.5522], ["Au", "1c", 0.5, 0, 0.2176], ["Zn", "1d", 0.5, 0.5, 0.0605]], "relaxed_in": "r²SCAN", "starting_structure": "a calculated one from the Alexandria database"}, "ground_state": {"method": "r²SCAN", "program": "our DFT code", "energy_above_hull_meV_per_atom": 15, "magnetic_order": "none"}, "notes_on_the_results": {"notes": ["Within 1.5 eV of the Fermi level the density of states, per eV and atom and averaged over about 0.1 eV, is highest (0.99) at +1.15 eV. Within 1.5 eV of the Fermi level it is lowest (0.33) at the lower end of that range."]}, "run_times": {"this_property": ["Our DFT code, r²SCAN single point with density of states (8 atoms, 320 k-points, 1,512-point k-mesh for the density of states): 50 s on 16 vCPUs (AMD EPYC)."]}}